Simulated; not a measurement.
{"formula": "KNaLiBr3", "space_group": "P2_1/m", "property": "band gap", "method": {"name": "HSE06, without phonons or spin–orbit coupling, but for the values that name the coupling", "program": "dft"}, "notes": ["The change that spin–orbit coupling makes to the gap is from HSE06 made self-consistent with it."], "structure": {"cell": {"a": 8.733, "b": 4.286, "c": 9.552, "beta": 105.12}, "sites": [["K", "2e", 0.1998, 0.25, 0.2281], ["Na", "2e", 0.6588, 0.25, 0.1327], ["Li", "2e", 0.1015, 0.25, 0.6092], ["Br", "2e", 0.1026, 0.25, 0.8647], ["Br", "2e", 0.5448, 0.25, 0.8205], ["Br", "2e", 0.8043, 0.25, 0.4784]], "relaxed_in": "r²SCAN+rVV10", "starting_structure": "a calculated one from the Alexandria database"}, "values": {"band_gap_eV": 5.54, "gap_type": "direct", "valence_top_at": "Γ", "conduction_bottom_at": "Γ", "least_direct_gap_eV": 5.54, "band_gap_with_spin_orbit_eV": 5.4, "least_direct_gap_with_spin_orbit_eV": 5.4}, "ground_state": {"method": "r²SCAN+rVV10", "program": "dft", "energy_above_hull_meV_per_atom": 33, "band_gap_eV": 4.97, "magnetic_order": "none"}, "notes_on_the_results": {"on_the_method": {"known_error": "In our tests on ten ionic halides to which it gave 4 to 6 eV, HSE06 was 1.1 to 2.6 eV narrower than the measured band gap."}}, "run_times": {"this_property": ["HSE06 single point with band energies, 2 runs (12 atoms, bands at 6 k-points): 6 s (18 k-points) and 6 s (12 k-points) on 16 vCPUs (AMD EPYC).", "r²SCAN+SOC single point with band energies (12 atoms, 24 k-points, with a search for the band edges over many further k-points): 13 s on 16 vCPUs (Intel Xeon).", "HSE06+SOC single point (12 atoms, 12 k-points): 36 s on 16 vCPUs (Intel Xeon).", "r²SCAN single point, 2 runs (12 atoms): 5 s (30 k-points) and 11 s (120 k-points) on 4 vCPUs (AMD EPYC).", "r²SCAN single point with band energies (12 atoms, 30 k-points, bands at 72 k-points): 5 s on 16 vCPUs (AMD EPYC).", "r²SCAN single point with band energies (12 atoms, 30 k-points, bands at 11 k-points): 6 s on 4 vCPUs (AMD EPYC).", "Together these used 19 vCPU-minutes."]}}